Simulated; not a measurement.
{"formula": "ScTaS4", "space_group": "C2/m", "property": "Bader charges", "method": {"name": "r²SCAN+rVV10, with Bader's analysis of the density", "program": "our DFT code", "known_error": "In our tests on over 100 crystals, our DFT code's and VASP's mean charges of an element differed by 0.01 e in the median, and by about 0.3 e at most, in perchlorates, where our DFT code's match a calculation with all the electrons."}, "notes": ["Sites are numbered by element in the order of the structure's list, and are given only where an element's atoms differ by 0.05 e or more.", "A Bader charge is not an oxidation state: in a salt it's usually smaller, and in an alloy it also counts how the atoms share the space.", "Our own script averages the atoms' charges, and gives any maximum of the density on a bond between two like atoms of a non-metal or metalloid to those atoms.", "The values leave out spin–orbit coupling."], "caution": "The crystal's structure or ground state is in some doubt; see the notes after the results.", "structure": {"cell": {"a": 13.129, "b": 3.543, "c": 6.21, "beta": 118.15}, "sites": [["Sc", "2a", 0, 0, 0], ["Ta", "2d", 0, 0.5, 0.5], ["S", "4i", 0.1239, 0, 0.7782], ["S", "4i", 0.3781, 0, 0.6947]], "relaxed_in": "r²SCAN+rVV10", "starting_structure": "a calculated one from the Alexandria database"}, "values": {"mean_charges_e": {"Sc": 1.84, "Ta": 2.23, "S": -1.02}, "charges_of_unlike_sites_e": {"S1": -0.99, "S2": -1.04}, "mean_basin_volumes_Å3": {"Sc": 9.8, "Ta": 11.8, "S": 26.4}}, "ground_state": {"method": "r²SCAN+rVV10", "program": "our DFT code", "energy_above_hull_meV_per_atom": 20, "magnetic_order": "none"}, "notes_on_the_results": {"notes": ["The remaining notes are on the crystal's structure and ground state.", "In r²SCAN+rVV10, a gap as narrow as this crystal's is often half the real one, or less."]}, "run_times": {"this_property": ["Our DFT code, r²SCAN+rVV10 single point with Bader charges (6 atoms, 288 k-points): 15 s on 4 vCPUs (AMD EPYC)."]}}